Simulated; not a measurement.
{"formula": "MgHgTe2", "space_group": "Pmn2_1", "property": "spin–orbit splittings at the band edges", "method": {"name": "r²SCAN with spin–orbit coupling", "program": "dft", "known_error": "In our tests on 11 semiconductors with no atom heavier than tellurium, r²SCAN's split-off energies were typically 5% under the measured ones (in Carrier and Wei, arXiv:cond-mat/0403409), while its gaps are usually too narrow, and its spin splittings have had only one test against measurement (Sakano et al., arXiv:1205.3005)."}, "notes": ["The bands, and so the gap, were made self-consistent with spin–orbit coupling, with no atom moved.", "The remaining notes are on the crystal's structure and ground state.", "Without spin–orbit coupling, a narrow gap in r²SCAN+rVV10 of a compound of Sb, Te, Hg or Tl can be too wide as well as too narrow.", "With spin–orbit coupling a gap in r²SCAN+rVV10 is usually too narrow, so it needn't be nearer the real one than the gap without."], "structure": {"cell": {"a": 4.598, "b": 9.135, "c": 6.483}, "sites": [["Mg", "2a", 0, 0.1231, 0], ["Hg", "2a", 0, 0.6255, 0.0043], ["Te", "2a", 0, 0.3714, 0.2505], ["Te", "2a", 0, 0.8793, 0.2586]], "relaxed_in": "r²SCAN+rVV10", "starting_structure": "a calculated one from the Alexandria database"}, "values": {"r²SCAN_gap_without_the_coupling_eV": 1.01, "r²SCAN_gap_with_the_coupling_eV": 0.83, "valence_top_at": "Γ", "conduction_bottom_at": "Γ", "valence_spin_splitting_meV": 0, "valence_spin_splitting_coefficient_α_eV_Å": 0.24, "conduction_spin_splitting_meV": 0, "conduction_spin_splitting_coefficient_α_eV_Å": 0.35}, "ground_state": {"method": "r²SCAN+rVV10", "program": "dft", "energy_above_hull_meV_per_atom": 12, "magnetic_order": "none"}, "notes_on_the_results": {"notes": ["Without the coupling, neither edge is a threefold level that lies clear of the other bands, so no split-off energy is given.", "Spins at the valence edge: the band's two branches lie within 1 meV of each other. Near Γ they part by 2αk, with a linear coefficient α of 0.24 eV Å along [1 0 0], 0.14 along [0 1 0], and next to nothing at right angles to both. The spins circle round the point at right angles to k, in Rashba's pattern. Their component along any one axis makes up at most 85% of their squared length, with each direction of k weighted by its splitting squared. But the spin–orbit field that splits the branches keeps less to one axis than the spins do, since they follow it more fully along some axes than along others. The field's share, which is the largest α² over the sum of α² along α's three principal axes, is 76%, and counts as the overall share. Rashba's pattern makes up 86% of the spins' squared length, with the same weights.", "Spins at the conduction edge: the band's two branches lie within 1 meV of each other. Near Γ they part by 2αk, with a linear coefficient α of 0.35 eV Å along [1 0 0] and next to nothing across it. The spins keep mostly to one axis, along [0 1 0]. Their component along it makes up 100% of their squared length, with each direction of k weighted by its splitting squared. Rashba's pattern makes up 52% of the spins' squared length, with the same weights."]}, "run_times": {"this_property": ["r²SCAN single point, 2 runs (8 atoms): 10 s (36 k-points) and 19 s (140 k-points) on 4 vCPUs (AMD EPYC).", "r²SCAN single point with band energies, 2 runs (8 atoms, 36 k-points): 16 s (bands at 15 k-points) and 27 s (bands at 78 k-points) on 4 vCPUs (AMD EPYC).", "r²SCAN+SOC single point with band energies (8 atoms, 36 k-points, with a search for the band edges over many further k-points): 45 s on 16 vCPUs (AMD EPYC).", "Together these used 17 vCPU-minutes."]}}